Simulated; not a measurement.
{"conductor": "Ru (hcp)", "boundary": "(11-23)[1-100] symmetric tilt boundary", "disorientation_deg": 87, "guest": "Cl", "series": ["The resistance that guests add to the (11-23)[1-100] symmetric tilt boundary of Ru (hcp)", "The resistance that Cl adds to conductors' grain boundaries"], "method": "Landauer transmission at zero bias between two semi-infinite perfect crystals, from plane-wave PAW DFT in our DFT code, in r²SCAN, PBEsol and LAK (the meta-GGA of Lebeda, Aschebrock and Kümmel), all on one structure. The junction's potential comes from a slab of 101 atoms, with about 15 Å or more of each crystal, k-points that span 38 Å or more, a Gaussian smearing of 0.1 eV and no search for lower electronic states. Each crystal's potential comes from a bulk run of its own. The plane waves fade out smoothly around 450 eV in r²SCAN, 390 eV in PBEsol and 570 eV in LAK. The conductance per area, G, is averaged over the electrons' energies at 300 K, with the atoms at rest, and is summed over 486 inequivalent k-points in r²SCAN, which the program refined. With G₁ and G₂ the perfect crystals' ballistic conductances, the specific resistance is 1/G − (1/G₁ + 1/G₂)/2, a formula that takes the arriving electrons' directions to be randomised. 1 fΩ m² is 10⁻¹⁵ Ω m². Those sizes and methods are of the cell with 3.63 guests per nm². The clean boundary has the same cutoffs, in its own repeat.", "structure_found_by": "The clean boundary is flat, ordered and at 0 K. 1,621 trials on interatomic potentials, ranked by the learned potential PET-MAD, proposed its forms. r²SCAN relaxed the best in a periodic bicrystal, whose boundaries are about 13 Å apart, and this is the lowest that ended soundly, or the simplest that ties with it. It was then set between two perfect crystals at r²SCAN's lattice, which were held at the offset of that bicrystal's grains, and r²SCAN relaxed the 19 Å between them again, in a slab with about 7 Å or more of each. At 1.21 guests per nm², a learned potential proposed the guest's sites, r²SCAN relaxed 7 of them, and the lowest sound one was taken. Each denser cell starts from that site in a smaller repeat, with no new search, so it needn't be the lowest form at its coverage, and whether it would form wasn't calculated. Every cell was relaxed as a bicrystal with guests at one of its two boundaries, whose grains could part and slide, and then between perfect crystals as the clean one was. The guests are an ordered array, and not a random one. The dilute guest had no moment over 0.1 μB, so no cell has spin.", "tests": "On 15 ordered grain boundaries in 11 conductors, 25 Å of each crystal in the slab changed the resistance by at most 0.5%. Relaxing a region about 10 Å thicker around each of those boundaries changed its resistance by at most 2%. As a second code, SIESTA with TBtrans repeated 200 of our smaller ordered boundaries in PBEsol, on the same structures and by the same formula. Of those, 95 had a guest, and 183 were drawn at random. It gave no result on 2 more. Our DFT code's whole resistance differed from SIESTA's by a median 1.3%, and by at most 20%. In seven null tests, in which the guest was the host's own atom in a shaken supercell, the resistance came within 1.5% of the clean boundary's, and our margin for a real change is twice that. Without the refined run, what the guests add in the main method moved by a median 0.2% of the clean boundary's resistance, and by at most 3%, in 51 cells of 19 cases. A null test at copper's coherent twin was then 3.6% off, so without that run the margin is 7% at a boundary that reflects under a tenth.", "lab_check": "We found no usable measurement of what a known amount of an impurity adds to a boundary's resistance. On elemental metals' clean boundaries this method missed its lab check, as in earlier studies, since real polycrystals resisted up to several times as much.", "the_dilute_site": {"about": "In r²SCAN, PBEsol and RPBE, on r²SCAN's structures, scaled to each method's lattice, at a fixed length and at 0 K. A negative energy favours the boundary over the guest's lowest site in the bulk. In 20 tests, twice the area moved such an energy by about 0.04 eV on average (3 to 6% of the mean size), and by 0.2 eV at most. The lab check above isn't of these energies.", "sort": "in place of Ru", "distance_from_the_boundary's_plane_A": 0.44, "segregation_energy_eV": {"r²SCAN": -2.21, "PBEsol": -2.11, "RPBE": -2.0}}, "by_coverage": [{"guests_per_nm2": 1.21, "guests'_spacing_along_their_rows_and_between_those_A": [9.2, 9.0], "doubts": ["Some of these results are doubtful; see the notes after them."], "results": {"r²SCAN": {"specific_resistance_fOhm_m2": 0.678, "conductance_per_fOhm_m2": 0.7991, "perfect_crystal's_ballistic_conductance_per_fOhm_m2": 1.74, "percent_of_channels_reflected": 54.2, "program's_estimate_of_the_k_sum's_error_in_the_conductance_percent": 0.8}, "PBEsol": {"specific_resistance_fOhm_m2": 0.675, "conductance_per_fOhm_m2": 0.7979, "perfect_crystal's_ballistic_conductance_per_fOhm_m2": 1.73, "percent_of_channels_reflected": 53.9, "program's_estimate_of_the_k_sum's_error_in_the_conductance_percent": 0.8}, "LAK": {"specific_resistance_fOhm_m2": 0.687, "conductance_per_fOhm_m2": 0.7943, "perfect_crystal's_ballistic_conductance_per_fOhm_m2": 1.75, "percent_of_channels_reflected": 54.6, "program's_estimate_of_the_k_sum's_error_in_the_conductance_percent": 0.7}}, "clean_boundary's_specific_resistance_fOhm_m2": {"r²SCAN": 0.649, "PBEsol": 0.648, "LAK": 0.657}, "added_resistance_fOhm_m2": {"r²SCAN": 0.028, "PBEsol": 0.027, "LAK": 0.031}, "added_as_percent_of_the_clean": {"r²SCAN": 4, "PBEsol": 4, "LAK": 5}, "agreement": "All 3 methods with a value have it raise the resistance, by 4% to 5%.", "in_r²SCAN": {"guest's_neighbours_within_1.25_times_its_shortest_bonds_A": {"Ru": [2.29, 2.33, 2.38, 2.41]}, "widening_over_the_clean_boundary_A": 0.03, "grains'_slide_from_the_start_A": 0.09, "largest_change_in_a_distance_under_3.5_A_from_the_start_A": 0.07, "guest's_Bader_charge_e": -0.52}, "notes_on_the_results": {"doubts": ["In r²SCAN and PBEsol and LAK this cell or the clean one lacks the second, refined self-consistent run, so their difference is less sure.", "In the transmission's longer slab r²SCAN leaves a force of 0.13 eV/Å on a relaxed atom."]}}, {"guests_per_nm2": 3.63, "guests'_spacing_along_their_rows_and_between_those_A": [4.7, 5.9], "doubts": ["Some of these results are doubtful; see the notes after them."], "results": {"r²SCAN": {"specific_resistance_fOhm_m2": 0.8, "conductance_per_fOhm_m2": 0.7275, "perfect_crystal's_ballistic_conductance_per_fOhm_m2": 1.74, "percent_of_channels_reflected": 58.2, "program's_estimate_of_the_k_sum's_error_in_the_conductance_percent": 0.8}, "PBEsol": {"specific_resistance_fOhm_m2": 0.799, "conductance_per_fOhm_m2": 0.7265, "perfect_crystal's_ballistic_conductance_per_fOhm_m2": 1.73, "percent_of_channels_reflected": 58.1, "program's_estimate_of_the_k_sum's_error_in_the_conductance_percent": 0.8}, "LAK": {"specific_resistance_fOhm_m2": 0.807, "conductance_per_fOhm_m2": 0.7252, "perfect_crystal's_ballistic_conductance_per_fOhm_m2": 1.75, "percent_of_channels_reflected": 58.5, "program's_estimate_of_the_k_sum's_error_in_the_conductance_percent": 0.8}}, "clean_boundary's_specific_resistance_fOhm_m2": {"r²SCAN": 0.649, "PBEsol": 0.648, "LAK": 0.657}, "added_resistance_fOhm_m2": {"r²SCAN": 0.151, "PBEsol": 0.152, "LAK": 0.15}, "added_as_percent_of_the_clean": {"r²SCAN": 23, "PBEsol": 23, "LAK": 23}, "agreement": "All 3 methods with a value have it raise the resistance, by 23%.", "in_r²SCAN": {"guest's_neighbours_within_1.25_times_its_shortest_bonds_A": {"Ru": [2.29, 2.29, 2.37, 2.42, 2.74]}, "widening_over_the_clean_boundary_A": 0.02, "grains'_slide_from_the_start_A": 0.5, "largest_change_in_a_distance_under_3.5_A_from_the_start_A": 0.36, "guest's_Bader_charge_e": -0.53}, "notes_on_the_results": {"doubts": ["From its start at the searched site the grains slid by 0.5 Å, and neighbours' distances changed by up to 0.4 Å. So the boundary has changed its form, and the added resistance includes that.", "In r²SCAN and PBEsol and LAK this cell or the clean one lacks the second, refined self-consistent run, so their difference is less sure.", "In the transmission's longer slab r²SCAN leaves a force of 0.12 eV/Å on a relaxed atom."]}}], "the_boundary": {"about": "In r²SCAN, for the clean boundary in the periodic bicrystal. A bond joins atoms within 3.24 Å. An atom is disturbed if its neighbours lie, as a root mean square, over a tenth of the shortest bond from their places in either grain.", "lattice_constants_A": [2.704, 2.704, 4.262], "energy_J_m2": 1.886, "excess_volume_A3_per_A2": 0.29, "repeat's_area_A2": 27.6, "the_boundary's_plane_is": "no mirror or glide plane", "disturbed_atoms_per_nm2": 32.7, "net_bonds_missing_per_nm2": 7.3, "shortest_distances_A": {"bicrystal": {"Ru–Ru": 2.43}, "bulk": {"Ru–Ru": 2.64}}}, "structure_at_3.63_guests_per_nm2": {"guest's_place_among_the_atoms_between_counted_from_0": 18, "repeat_in_the_plane_A": [[4.6836, 0.0, 0.0], [-2.3418, 5.8839, 0.0]], "lower_crystal": {"fills_the_heights_below_A": 3.33, "vectors_A": [[4.6836, 0.0, 0.0], [2.3418, 5.8839, 0.0], [2.3418, 0.9321, 0.9794]], "atoms_A": [["Ru", 2.173, 1.549, 5.044], ["Ru", 3.734, 0.006, 6.513]]}, "atoms_between_A": [["Ru", -0.948, 3.09, 3.579], ["Ru", -0.17, 0.621, 4.068], ["Ru", 1.391, 4.03, 4.555], ["Ru", 2.174, 1.56, 5.036], ["Ru", -0.95, 4.974, 5.523], ["Ru", -0.173, 2.486, 6.028], ["Ru", 3.73, 0.008, 6.52], ["Ru", 2.178, 3.422, 7.005], ["Ru", 1.396, 0.942, 7.487], ["Ru", -0.172, 4.356, 7.976], ["Ru", 3.73, 1.896, 8.494], ["Ru", 2.189, 5.282, 8.946], ["Ru", 1.373, 2.783, 9.448], ["Ru", 2.181, 0.352, 9.922], ["Ru", -0.963, 3.716, 10.444], ["Ru", -0.154, 1.315, 10.999], ["Ru", 1.337, 4.629, 11.316], ["Ru", 2.251, 2.185, 11.831], ["Cl", -1.68, 5.598, 12.545], ["Ru", -0.164, 3.213, 13.073], ["Ru", 0.486, 5.808, 13.6], ["Ru", 2.046, 2.379, 14.26], ["Ru", -1.803, 4.868, 14.712], ["Ru", -0.279, 1.488, 15.125], ["Ru", 0.51, 3.939, 15.586], ["Ru", 2.077, 0.557, 16.129], ["Ru", 2.866, 3.022, 16.626], ["Ru", 2.072, 5.484, 17.111], ["Ru", 0.516, 2.1, 17.595], ["Ru", -0.257, 4.565, 18.089], ["Ru", 2.856, 1.146, 18.574], ["Ru", 2.072, 3.627, 19.066], ["Ru", 0.521, 0.22, 19.554], ["Ru", -0.261, 2.697, 20.042], ["Ru", 0.517, 5.181, 20.541], ["Ru", 2.079, 1.771, 21.03], ["Ru", 2.86, 4.242, 21.51], ["Ru", -0.264, 0.834, 22.001], ["Ru", 0.517, 3.303, 22.488]], "upper_crystal": {"fills_the_heights_above_A": 22.737, "vectors_A": [[-4.6836, 0.0, 0.0], [-2.3418, -5.8839, 0.0], [-2.3418, -0.9321, 0.9794]], "atoms_A": [["Ru", 2.079, -1.325, 18.085], ["Ru", 0.518, 0.219, 19.554]]}}, "run_times": ["r²SCAN relaxation between two leads, in our DFT code (67 atoms): 12 s on one H200.", "r²SCAN relaxation of a bicrystal and its third vector, in our DFT code (156 atoms): 25 s on one H100.", "r²SCAN relaxation of a bicrystal and its third vector, in our DFT code (156 atoms): 115 s on 32 vCPUs (Intel Xeon).", "r²SCAN relaxation between two leads, in our DFT code (201 atoms): 37 s on one H100.", "r²SCAN transmission in our DFT code, 2 runs (101 to 303 atoms): 77 to 462 s each on one H100.", "PBEsol transmission in our DFT code, 2 runs (101 to 303 atoms): 70 to 379 s each on one H100.", "LAK transmission in our DFT code, 2 runs (101 to 303 atoms): 97 to 607 s each on one H100.", "r²SCAN transmission in our DFT code (101 atoms): 678 s on 32 vCPUs (AMD EPYC).", "PBEsol transmission in our DFT code (101 atoms): 750 s on 32 vCPUs (AMD EPYC).", "LAK transmission in our DFT code (101 atoms): 980 s on 32 vCPUs (AMD EPYC).", "r²SCAN relaxation of a bicrystal and its third vector, in our DFT code, 2 runs (52 atoms): 75 to 246 s each on 16 vCPUs (Intel Xeon, Intel Xeon 6975P-C).", "r²SCAN relaxation between two leads, in our DFT code (67 atoms): 104 s on 32 vCPUs (AMD EPYC)."]}